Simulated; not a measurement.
{"formula": "Ga8As7N", "space_group": "F-43m", "property": "shifts of the vibrations at Γ with pressure", "method": {"name": "harmonic modes at Γ, from force constants by perturbation theory in r²SCAN, in cells with 2% less and more volume, with the shape and atoms relaxed", "program": "The DFT code, with our own scripts for the modes and their slopes", "known_error": "In our only test on a metal, Sb, the slope was nearly twice the measured one, while in 14 insulators without moments, half of 62 measured slopes, all under 10 cm⁻¹ per GPa, were met within 0.4."}, "notes": ["A Grüneisen parameter is −d ln ν/d ln V, and a slope is that times the frequency over the bulk modulus, both at zero pressure and 0 K.", "In our tests, two codes' Grüneisen parameters differed by up to 0.15 for lines above 170 cm⁻¹, and mostly by up to 0.4 for those from 90 to 150, and none under 90 was compared. For a line near 90 cm⁻¹ that pressure softens fast, they were −5.9 and −4.4.", "The k-points can move a metal's low modes far: in our tests a denser mesh raised one by half in one metal, and made a large imaginary one real in another."], "caution": "Some of these results are doubtful; see the notes after them.", "structure": {"cell": {"a": 11.057}, "sites": [["Ga", "16e", 0.1259, 0.1259, 0.1259], ["Ga", "16e", 0.6107, 0.6107, 0.6107], ["As", "4a", 0, 0, 0], ["As", "24g", 0.501, 0.25, 0.25], ["N", "4b", 0.5, 0.5, 0.5]], "relaxed_in": "r²SCAN", "starting_structure": "an ordered model of a disordered alloy, made by putting other elements into a structure from the Materials Project or the Crystallography Open Database and relaxing it with the learned potential PET-OMat"}, "values": {"highest_mode_slope_cm-1_per_GPa": 8.5, "highest_mode_gruneisen_parameter": 1.65, "least_gruneisen_parameter_of_modes_from_50_cm-1": -1.4, "modes": [{"frequency_cm-1": 63, "symmetry": "T2", "allowed_in": "Raman and infrared", "gruneisen_parameter": -1.4, "slope_cm-1_per_GPa": -1.1, "kinetic_energy_and_motion": "Ga 56%, As 43%"}, {"frequency_cm-1": 64, "symmetry": "T1", "allowed_in": "neither Raman nor infrared", "gruneisen_parameter": -1.3, "slope_cm-1_per_GPa": -1.1, "kinetic_energy_and_motion": "As 51%, Ga 49%"}, {"frequency_cm-1": 65, "symmetry": "E", "allowed_in": "Raman", "gruneisen_parameter": -1.0, "slope_cm-1_per_GPa": -0.8, "kinetic_energy_and_motion": "As 52%, Ga 48%"}, {"frequency_cm-1": 90, "symmetry": "T2", "allowed_in": "Raman and infrared", "gruneisen_parameter": 0.1, "slope_cm-1_per_GPa": 0.1, "kinetic_energy_and_motion": "Ga 69%, As 30%"}, {"frequency_cm-1": 90, "symmetry": "T1", "allowed_in": "neither Raman nor infrared", "gruneisen_parameter": -0.7, "slope_cm-1_per_GPa": -0.8, "kinetic_energy_and_motion": "Ga 58%, As 42%"}, {"frequency_cm-1": 199, "symmetry": "A1", "allowed_in": "Raman", "gruneisen_parameter": 0.7, "slope_cm-1_per_GPa": 1.8, "kinetic_energy_and_motion": "Ga 63%, As 37%"}, {"frequency_cm-1": 211, "symmetry": "T2", "allowed_in": "Raman and infrared", "gruneisen_parameter": 1.16, "slope_cm-1_per_GPa": 3.2, "kinetic_energy_and_motion": "Ga 75%, As 24%"}, {"frequency_cm-1": 220, "symmetry": "T1", "allowed_in": "neither Raman nor infrared", "gruneisen_parameter": 1.95, "slope_cm-1_per_GPa": 5.5, "kinetic_energy_and_motion": "As 56%, Ga 44%; stretches Ga–As"}, {"frequency_cm-1": 224, "symmetry": "A1", "allowed_in": "Raman", "gruneisen_parameter": 1.54, "slope_cm-1_per_GPa": 4.5, "kinetic_energy_and_motion": "Ga 66%, As 34%"}, {"frequency_cm-1": 225, "symmetry": "T2", "allowed_in": "Raman and infrared", "gruneisen_parameter": 1.64, "slope_cm-1_per_GPa": 4.8, "kinetic_energy_and_motion": "As 69%, Ga 31%; stretches Ga–As"}, {"frequency_cm-1": 235, "symmetry": "E", "allowed_in": "Raman", "gruneisen_parameter": 1.01, "slope_cm-1_per_GPa": 3.1, "kinetic_energy_and_motion": "Ga 89%; bends Ga₄N groups"}, {"frequency_cm-1": 237, "symmetry": "T2", "allowed_in": "Raman and infrared", "gruneisen_parameter": 1.26, "slope_cm-1_per_GPa": 3.9, "kinetic_energy_and_motion": "As 86%; stretches Ga–As"}, {"frequency_cm-1": 250, "symmetry": "A1", "allowed_in": "Raman", "gruneisen_parameter": 1.25, "slope_cm-1_per_GPa": 4.0, "kinetic_energy_and_motion": "Ga 71%, As 29%; stretches Ga–As"}, {"frequency_cm-1": 269, "symmetry": "T2", "allowed_in": "Raman and infrared", "gruneisen_parameter": 1.44, "slope_cm-1_per_GPa": 5.0, "kinetic_energy_and_motion": "As 53%, Ga 47%; stretches Ga–As"}, {"frequency_cm-1": 274, "symmetry": "T2", "allowed_in": "Raman and infrared", "gruneisen_parameter": 1.2, "slope_cm-1_per_GPa": 4.2, "kinetic_energy_and_motion": "Ga 53%, As 47%; stretches Ga–As"}, {"frequency_cm-1": 275, "symmetry": "E", "allowed_in": "Raman", "gruneisen_parameter": 1.16, "slope_cm-1_per_GPa": 4.1, "kinetic_energy_and_motion": "Ga 63%, As 37%; stretches Ga–As"}, {"frequency_cm-1": 283, "symmetry": "T1", "allowed_in": "neither Raman nor infrared", "gruneisen_parameter": 1.3, "slope_cm-1_per_GPa": 4.8, "kinetic_energy_and_motion": "As 52%, Ga 48%; stretches Ga–As"}, {"frequency_cm-1": 398, "symmetry": "T2", "allowed_in": "Raman and infrared", "gruneisen_parameter": 1.65, "slope_cm-1_per_GPa": 8.5, "kinetic_energy_and_motion": "N 96%; stretches Ga–N antisymmetrically"}], "bulk_modulus_GPa": 77}, "ground_state": {"method": "r²SCAN", "program": "dft", "energy_above_hull_meV_per_atom": 135, "magnetic_order": "none"}, "notes_on_the_results": {"notes": ["If it's really a metal, free electrons largely hide the infrared lines.", "A separate calculation of its harmonic spectrum, by frozen waves, found no imaginary mode at its own wavevectors.", "The remaining notes are on the crystal's structure and ground state.", "The ground state's bands, in r²SCAN, touch or overlap only slightly, and that functional can close a real gap."]}, "run_times": {"this_property": ["r²SCAN relaxation in a fixed cell, 3 runs (16 atoms, 7×7×7 k-mesh, 3 steps): 20 to 59 s each on 16 vCPUs, summing to 1.8 min.", "r²SCAN DFPT Γ-point phonons with their ground state, 3 runs (16 atoms, 7×7×7 k-mesh): 42 to 55 min each on 16 vCPUs (AMD EPYC), summing to 2.3 h.", "Together these used 38 vCPU-hours."]}}